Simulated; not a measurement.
{"formula": "Cs2CdGeCl6", "space_group": "Fm-3m", "property": "Bader charges", "method": {"name": "r²SCAN+rVV10, with Bader's analysis of the density", "program": "our DFT code", "known_error": "In our tests on over 100 crystals, our DFT code's and VASP's mean charges of an element differed by 0.01 e in the median, and by about 0.3 e at most, in perchlorates, where our DFT code's match a calculation with all the electrons."}, "notes": ["A Bader charge is not an oxidation state: in a salt it's usually smaller, and in an alloy it also counts how the atoms share the space.", "Our own script averages the atoms' charges, and gives any maximum of the density on a bond between two like atoms of a non-metal or metalloid to those atoms.", "The remaining notes are on the crystal's structure and ground state.", "The gap of a halide in r²SCAN+rVV10 is typically 25 to 35% too narrow, by our tests."], "values": {"mean_charges_e": {"Cs": 0.88, "Cd": 1.21, "Ge": 1.22, "Cl": -0.7}, "mean_basin_volumes_Å3": {"Cs": 37.0, "Cd": 15.6, "Ge": 15.4, "Cl": 30.3}}, "structure": {"cell": {"a": 10.47}, "sites": [["Cs", "8c", 0.25, 0.25, 0.25], ["Cd", "4a", 0, 0, 0], ["Ge", "4b", 0.5, 0.5, 0.5], ["Cl", "24e", 0.2495, 0, 0]], "relaxed_in": "r²SCAN+rVV10", "starting_structure": "a calculated one from the Open Quantum Materials Database"}, "ground_state": {"method": "r²SCAN+rVV10", "program": "our DFT code", "energy_above_hull_meV_per_atom": 16, "magnetic_order": "none"}, "run_times": {"this_property": ["Our DFT code, r²SCAN+rVV10 single point with Bader charges (10 atoms, 5×5×5 k-mesh): 16 s on 4 vCPUs (Intel Xeon)."]}}